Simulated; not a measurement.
{"film": "amorphous In₂O₃", "defect": "one added H", "method": "Plane-wave PAW DFT in VASP 6.6.1, with the potentials In_d, Ga_d_GW, Zn, O and H, at 450 eV, in a periodic amorphous cell of about 72 metal atoms, made self-consistent at the one k-point (¼, ¼, ¼). Each run begins with a rough one in PBEsol, which in a charged cell gives a BRMIX warning, as it starts from neutral atoms. Every run is a single point at a structure that r²SCAN relaxed in our DFT code, in a cell that a learned potential had quenched. A defect's structure is a minimum from a search about one site. It needn't be the lowest there, nor its charge the stable one. The cell has one defect for about 100 O, and a uniform background cancels any charge. Its O are matched to the perfect film's by the least movement, which also names any vacant site, and a distance from the defect is from the nearest of that site and its H. The O K edge is the absorption of X-rays by one O's 1s electron, in the dipole approximation, as the mean of three polarisations. The cell is made self-consistent, without spin, with a whole 1s electron or half of one taken from that O and from the cell, in the meta-GGA r²SCAN or LAK. With that density held, the empty levels are found at four special k-points. A line's energy is its level, plus the cost in total energy of the whole hole in the same functional, plus one constant for each method, which puts crystalline ZnO's highest peak at 537.6 eV, the median of seven published spectra, which span 1.1 eV. Lines are Gaussians, 1 eV wide at half height, and there are no vibrations or excitations of a second electron. Everything is for 528 to 548 eV. The edge is where the cross-section first reaches 0.25 Mb, the mean energy is weighted by it, and a peak is a maximum that stands out by 3% of the highest. An initial-state shift is the depth of r²SCAN's 1s level with no hole, less the mean in the perfect cell. For that, the levels of the half of the atoms that lie furthest from the defect are aligned with the perfect cell's. The O is the hydroxyl's, or at a vacancy the one within 4 Å whose level the vacancy changes most, up or down. It's compared with the O at the same site of the perfect film. A film's spectrum would be the mean over all its O. The initial-state shifts aren't corrected for the charged defect's periodic images or background. In, Ga and Zn count as bonded to O within 2.65, 2.35 and 2.5 Å, and to H within 2.45, 2.2 and 2.25, and H to O within 1.3.", "film's_making": "The film is modelled by 7 cubic, periodic and stoichiometric cells of 180 atoms, with no surface and no hydrogen of their own. A learned potential cooled each from a melt, at 30 K/ps from 1,900 to 700 K, at no pressure. Most compositions were cooled more slowly, but those like this one then tend to crystallise. 5 more of this film's cells were dropped for beginning to crystallise. r²SCAN relaxed the cells to zero pressure, though a cube keeps a shear stress of about 1 GPa, and aged them: it put a vacancy (neutral, and +2) or a proton at each O, or a hydride beside each metal atom, relaxed, undid that and relaxed again, and kept any form that was over 0.04 eV lower with no O–O or metal–metal bond. A wider search can still find lower ones. A sputtered or ALD film isn't made so, and its structure may differ.", "known_errors": "At three sites in r²SCAN with a whole hole, a 3×3×3 mesh in place of the four k-points changed the cross-section by 1% on average, and moved the edge and peaks by at most 0.1 eV, though a faint peak can come or go. No larger cell was tried, and no second code has repeated a spectrum.", "lab_check": "Six measured peaks of crystalline β-Ga₂O₃, In₂O₃ and Mg(OH)₂ were compared with our nearest ones. On the scale that we had fixed beforehand, from the highest peaks of ZnO and MgO, r²SCAN's with a whole hole were 1.0 eV off on average, or 30% of the peaks' spacing, which misses our bar of 15%. That matched different peaks of MgO, so after seeing the spectra we set the scale here on ZnO alone. On it the miss is 0.5 eV (15%) with a whole hole in either functional, which is no fresh test. Half a hole does as well on the oxides, but gives no separate first peak in the hydroxide. The heights weren't checked, and we found no measured spectrum of a film like these or of a defect.", "series": "O K edges: added H atoms in amorphous In₂O₃", "cell": {"name": "cell 4, site 104", "atoms_with_no_defect": "In72 O108", "side_Å": 13.44, "film's_density_g/cm³": 6.77}, "charge": "+1", "hydrogen_is": "a hydroxyl", "atoms_within_4_Å_of_the_defect_or_described_below,_by_their_numbers_in_this_cell,_xyz_in_Å": "H 180: 0.00 0.00 0.00; O 147: 0.91 -0.29 0.24; O 159: -1.61 0.59 -0.82; In 25: 1.17 -1.32 2.27; In 63: 2.15 -1.59 -1.08; In 53: 2.64 1.17 0.58; O 88: -2.21 -1.66 1.04; O 104: -0.40 -0.08 2.97; In 34: -0.72 1.72 -2.43; In 10: -2.65 -1.19 -1.06; In 66: -2.35 2.17 0.40; O 139: -0.79 3.18 -0.79; O 163: 1.64 2.64 1.65; O 119: 2.26 2.52 -1.17; O 86: 3.46 0.01 -0.96; In 48: 0.31 1.92 3.08; O 90: 2.62 -2.42 0.91; O 173: 1.91 -0.80 -3.12; O 145: -1.44 2.66 2.20; O 82: 0.17 -3.13 2.09; O 103: 2.97 -0.17 2.41; In 42: -2.56 -0.46 2.83; O 112: 1.16 -3.42 -1.34; O 76: -1.45 0.03 -3.58", "O": "atom 147", "is": "a hydroxyl's O", "neighbours_(and_how_many_O_each_metal_has)": "In at 2.23 Å (6 O), In at 2.28 Å (6 O), In at 2.29 Å (6 O); H at 0.986 Å", "from_the_defect_Å": 0.99, "in_the_perfect_film": "In at 2.12 Å (6 O), In at 2.12 Å (6 O), In at 2.13 Å (6 O)", "moved_from_there_Å": 0.16, "initial-state_shift_in_r²SCAN_eV": 1.18, "of_which_the_change_from_the_perfect_film_eV": 1.38, "absorption_in_the_perfect_film": {"cross-section_in_Mb_at_every_0.5_eV_from_528_eV": {"r²SCAN, whole hole": "0.00 0.00 0.00 0.01 0.04 0.10 0.21 0.36 0.54 0.83 1.09 1.07 0.74 0.52 0.53 0.65 0.70 0.69 0.64 0.61 0.67 0.68 0.65 0.65 0.61 0.53 0.44 0.36 0.35 0.34 0.31 0.28 0.26 0.26 0.25 0.24 0.23 0.23 0.26 0.30 0.34", "r²SCAN, half a hole": "0.00 0.00 0.01 0.03 0.08 0.16 0.26 0.37 0.52 0.74 1.06 1.19 0.92 0.69 0.66 0.73 0.79 0.78 0.73 0.79 0.84 0.84 0.87 0.88 0.81 0.69 0.56 0.49 0.46 0.41 0.36 0.34 0.32 0.31 0.29 0.26 0.25 0.27 0.30 0.34 0.38", "LAK, whole hole": "0.00 0.00 0.00 0.01 0.03 0.10 0.22 0.37 0.55 0.82 1.04 1.04 0.77 0.56 0.55 0.63 0.66 0.66 0.61 0.57 0.62 0.65 0.63 0.65 0.60 0.53 0.44 0.36 0.34 0.34 0.31 0.27 0.26 0.26 0.25 0.25 0.23 0.23 0.26 0.29 0.33"}, "peaks_in_eV_(and_Mb)": {"r²SCAN, whole hole": "533.2 (1.12), 536.1 (0.71), 538.3 (0.69)", "r²SCAN, half a hole": "533.4 (1.20), 536.1 (0.80), 539.3 (0.88)", "LAK, whole hole": "533.2 (1.08), 536.1 (0.67), 538.4 (0.65)"}, "edge_eV": {"r²SCAN, whole hole": 531.13, "r²SCAN, half a hole": 530.93, "LAK, whole hole": 531.12}, "mean_energy_eV": {"r²SCAN, whole hole": 537.8, "r²SCAN, half a hole": 537.94, "LAK, whole hole": 537.79}}, "absorption_with_the_defect": {"cross-section_in_Mb_at_every_0.5_eV_from_528_eV": {"r²SCAN, whole hole": "0.00 0.00 0.00 0.00 0.00 0.00 0.00 0.00 0.01 0.04 0.12 0.26 0.45 0.72 0.92 0.95 0.91 0.91 0.95 1.06 1.19 1.19 1.08 0.87 0.79 0.80 0.76 0.66 0.51 0.40 0.34 0.30 0.30 0.30 0.26 0.21 0.20 0.23 0.25 0.25 0.24", "r²SCAN, half a hole": "0.00 0.00 0.00 0.00 0.00 0.00 0.00 0.01 0.03 0.08 0.16 0.24 0.38 0.60 0.83 0.96 0.86 0.70 0.67 0.70 0.75 0.94 1.13 1.21 1.25 1.26 1.28 1.16 0.90 0.65 0.48 0.42 0.43 0.39 0.30 0.25 0.25 0.28 0.29 0.26 0.27", "LAK, whole hole": "0.00 0.00 0.00 0.00 0.00 0.00 0.00 0.00 0.01 0.03 0.11 0.24 0.43 0.69 0.90 0.97 1.01 1.02 0.99 1.03 1.13 1.11 0.99 0.82 0.71 0.73 0.73 0.67 0.55 0.42 0.37 0.32 0.30 0.30 0.28 0.22 0.20 0.22 0.24 0.25 0.24"}, "peaks_in_eV_(and_Mb)": {"r²SCAN, whole hole": "535.3 (0.95), 538.2 (1.20)", "r²SCAN, half a hole": "535.5 (0.96), 540.9 (1.28)", "LAK, whole hole": "538.1 (1.14)"}, "edge_eV": {"r²SCAN, whole hole": 533.47, "r²SCAN, half a hole": 533.55, "LAK, whole hole": 533.52}, "mean_energy_eV": {"r²SCAN, whole hole": 539.03, "r²SCAN, half a hole": 539.64, "LAK, whole hole": 539.04}}, "change_from_the_perfect_film_eV": {"edge": {"r²SCAN, whole hole": 2.34, "r²SCAN, half a hole": 2.62, "LAK, whole hole": 2.4}, "mean energy": {"r²SCAN, whole hole": 1.24, "r²SCAN, half a hole": 1.7, "LAK, whole hole": 1.25}}, "run_times": ["r²SCAN ground state, with core levels and field gradients, in VASP, 2 runs (180 to 181 atoms): 618 to 721 s each on 16 vCPUs (AMD EPYC).", "r²SCAN single point with a core hole, and its absorption at that density, in VASP, 2 runs (180 to 181 atoms): 1,908 to 3,251 s each on 16 vCPUs (AMD EPYC).", "r²SCAN single point with half a core hole, and its absorption at that density, in VASP, 2 runs (180 to 181 atoms): 1,490 to 2,152 s each on 16 vCPUs (AMD EPYC, Intel Xeon).", "LAK single point with a core hole, and its absorption at that density, in VASP, 2 runs (180 to 181 atoms): 2,438 to 2,548 s each on 16 vCPUs (AMD EPYC).", "LAK ground state, with core levels and field gradients, in VASP, 2 runs (180 to 181 atoms): 908 to 918 s each on 16 vCPUs (AMD EPYC)."]}